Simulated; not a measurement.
{"formula": "Zr2ON2", "space_group": "P1", "property": "Seebeck coefficient against doping and temperature", "of": {"carriers": "electrons"}, "method": {"name": "Boltzmann equation at a constant relaxation time, on HSE06's bands with spin–orbit coupling, as our own script fitted them to its levels and r²SCAN's", "program": "The DFT code and BoltzTraP2 26.3.1", "known_error": "In our only tests with gaps over 1 eV in r²SCAN, on three oxides and TiCoSb, whose gaps reach 2.2 eV, it fell short of all 14 measured coefficients, typically by a third."}, "notes": ["BoltzTraP2 interpolated the bands from 184 k-points that symmetry leaves distinct, and misses further points near the edges by about 1 meV.", "Each mass is that of one parabolic band with as many electrons and the same conductivity or Seebeck coefficient.", "The values without an axis are for grains of all orientations side by side. In so low a symmetry the axes are the conductivity's principal ones, which are found anew at each doping and temperature.", "While one sign of carrier conducts, the coefficient depends on how the relaxation time changes with energy, and not on its length. The second set of values has scattering in proportion to the density of states, which in doped crystals missed measurements by more, nearly always falling short, and sometimes had the wrong sign.", "The highest power factor is sought among the dopings of 10¹⁷ to 10²¹ per cm³ that give the coefficient the carriers' own sign, and leave the Fermi level within 0.5 eV of the gap.", "Doping only moves the Fermi level in the static crystal's bands, which is crude at 10²¹ per cm³. Phonon drag and polarons are left out, and whether the crystal can be so doped or so heated isn't calculated.", "The remaining notes are on the crystal's structure and ground state.", "The gap in r²SCAN is typically 20 to 30% too narrow, by our tests."], "values": {"net_doping_per_cm3": [1e+18, 1e+19, 1e+20, 1e+21], "seebeck_coefficient_microvolt_per_K": {"300 K": [-443, -249, -89, -20], "600 K": [-533, -336, -155, -35], "900 K": [-586, -389, -200, -49]}, "seebeck_coefficient_with_scattering_by_density_of_states_microvolt_per_K": {"300 K": [-395, -205, -59, 21], "600 K": [-484, -288, -113, 19], "900 K": [-534, -337, -151, 9]}, "seebeck_coefficient_by_axis_microvolt_per_K": {"best conducting": {"300 K": [-443, -249, -88, -21], "600 K": [-532, -336, -154, -37], "900 K": [-586, -388, -199, -50]}, "second": {"300 K": [-442, -249, -90, -19], "600 K": [-534, -338, -157, -34], "900 K": [-588, -391, -201, -48]}, "third": {"300 K": [-443, -249, -88, -20], "600 K": [-532, -335, -154, -35], "900 K": [-585, -388, -199, -49]}}, "conductivity_over_relaxation_time_1e18_per_ohm_m_s": {"300 K": [0.041, 0.41, 4.0, 33], "600 K": [0.04, 0.4, 3.9, 31], "900 K": [0.038, 0.38, 3.7, 28]}, "conductivity_over_relaxation_time_by_axis_1e18_per_ohm_m_s": {"best conducting": {"300 K": [0.045, 0.45, 4.3, 36], "600 K": [0.043, 0.43, 4.2, 34], "900 K": [0.042, 0.41, 4.0, 30]}, "second": {"300 K": [0.04, 0.4, 3.9, 33], "600 K": [0.039, 0.39, 3.8, 31], "900 K": [0.038, 0.38, 3.7, 27]}, "third": {"300 K": [0.039, 0.39, 3.7, 30], "600 K": [0.037, 0.37, 3.6, 28], "900 K": [0.036, 0.36, 3.5, 25]}}, "fermi_level_above_the_conduction_band_bottom_eV": {"300 K": [-0.07, 0.0, 0.11, 0.48], "600 K": [-0.19, -0.07, 0.09, 0.46], "900 K": [-0.34, -0.15, 0.05, 0.43]}, "conductivity_mass_in_electron_masses": {"300 K": [0.68, 0.69, 0.71, 0.85], "600 K": [0.71, 0.71, 0.72, 0.91], "900 K": [0.73, 0.74, 0.75, 1.0]}, "seebeck_mass_in_electron_masses": {"300 K": [0.68, 0.67, 0.67, 0.67], "600 K": [0.68, 0.68, 0.69, 0.59], "900 K": [0.68, 0.69, 0.69, 0.55]}, "highest_power_factor_over_relaxation_time_1e10_W_per_m_K2_s": {"300 K": 3.4, "600 K": 9.5, "900 K": 16}, "doping_at_that_power_factor_per_cm3": {"300 K": 4e+19, "600 K": 1e+20, "900 K": 2e+20}, "seebeck_coefficient_at_that_power_factor_microvolt_per_K": {"300 K": -136, "600 K": -130, "900 K": -144}, "gap_of_these_bands_eV": 2.79}, "structure": {"cell": {"a": 8.772, "b": 8.777, "c": 8.796, "alpha": 109.43, "beta": 109.42, "gamma": 109.43}, "sites": [["Zr", "1a", 0, 0, 0], ["Zr", "1a", 0.0034, 0.5009, 0.4927], ["Zr", "1a", 0.0417, 0.7843, 0.3204], ["Zr", "1a", 0.2204, 0.7494, 0.0427], ["Zr", "1a", 0.2468, 0.0384, 0.7793], ["Zr", "1a", 0.255, 0.5306, 0.274], ["Zr", "1a", 0.2833, 0.3145, 0.5337], ["Zr", "1a", 0.4686, 0.2919, 0.2493], ["Zr", "1a", 0.5011, 0.0689, 0.5691], ["Zr", "1a", 0.5083, 0.5642, 0.0707], ["Zr", "1a", 0.5472, 0.7828, 0.8189], ["Zr", "1a", 0.7258, 0.2554, 0.0321], ["Zr", "1a", 0.7561, 0.5425, 0.7958], ["Zr", "1a", 0.7682, 0.0334, 0.2855], ["Zr", "1a", 0.7939, 0.8163, 0.5347], ["Zr", "1a", 0.9738, 0.2852, 0.7532], ["O", "1a", 0.2691, 0.9977, 0.0209], ["O", "1a", 0.2881, 0.5862, 0.5601], ["O", "1a", 0.4779, 0.9811, 0.7651], ["O", "1a", 0.4828, 0.814, 0.0487], ["O", "1a", 0.5336, 0.2929, 0.51], ["O", "1a", 0.7093, 0.0237, 0.5082], ["O", "1a", 0.7205, 0.2746, 0.3046], ["O", "1a", 0.9924, 0.5461, 0.7497], ["N", "1a", 0.0186, 0.7618, 0.5628], ["N", "1a", 0.0258, 0.2645, 0.5219], ["N", "1a", 0.0286, 0.0806, 0.7959], ["N", "1a", 0.2144, 0.2612, 0.255], ["N", "1a", 0.222, 0.4937, 0.0114], ["N", "1a", 0.2513, 0.0718, 0.5507], ["N", "1a", 0.3071, 0.8094, 0.3191], ["N", "1a", 0.4964, 0.303, 0.0142], ["N", "1a", 0.5145, 0.5245, 0.8152], ["N", "1a", 0.528, 0.5654, 0.3303], ["N", "1a", 0.7394, 0.7598, 0.7379], ["N", "1a", 0.7636, 0.3014, 0.8239], ["N", "1a", 0.7889, 0.7995, 0.2727], ["N", "1a", 0.7944, 0.0447, 0.0563], ["N", "1a", 0.9824, 0.4986, 0.2432], ["N", "1a", 0.984, 0.7709, 0.0531]], "relaxed_in": "r²SCAN", "starting_structure": "a calculated one from the Materials Project"}, "ground_state": {"method": "r²SCAN", "program": "dft", "energy_above_hull_meV_per_atom": 0, "magnetic_order": "none"}, "notes_on_the_results": {"notes": ["The bands are r²SCAN's, corrected by a fit to HSE06's own levels at 36 k-points. Near the edges the fit misses a point that is left out of it by about 2 meV, on average.", "The bands have a gap of 2.79 eV, against a gap of 2.09 eV in r²SCAN with spin–orbit coupling.", "Within 0.3 eV of their bottom, the conduction bands have minima at Γ (one valley)."]}, "run_times": {"this_property": ["r²SCAN+SOC single point with band energies, 8 runs (40 atoms, 3×3×3 k-mesh): from 42 s (bands at 8 k-points) to 5.2 min (bands at 43 k-points) on 16 vCPUs, summing to 21 min.", "Gaussian-process model of a hybrid's correction to the bands, 3 runs: 2 to 3 s each on 4 vCPUs, summing to 7 s.", "HSE06+SOC single point with band energies, 5 runs (40 atoms, 8 k-points, bands at 6 k-points, light settings): 6.5 to 14 min each on 32 vCPUs (Intel Xeon), summing to 46 min.", "BoltzTraP2, band interpolation and Boltzmann transport (40 atoms, 40 bands, 184 irreducible k-points): 6 s on 4 vCPUs (AMD EPYC).", "BoltzTraP2, band interpolation and search for valleys (40 atoms, 40 bands, 184 irreducible k-points): 2 s on 4 vCPUs (AMD EPYC).", "Together these used 30 vCPU-hours."]}}